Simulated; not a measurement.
{"formula": "La3AgGeS7", "space_group": "P6_3", "property": "surface energy and band edges", "of": {"face": "(1 0 -1 1)", "terminations": ["S, with La at 0.46 Å and GeS at 1.03 Å beneath it as cut", "S, with S at 0.41 Å and Ag at 0.99 Å beneath it as cut"]}, "method": {"name": "r²SCAN on a slab", "program": "dft"}, "notes": ["The cut isn't flat, but goes round some atoms.", "The cut breaks 12.3 La–S (2.93 to 3.15 Å) and 0.9 Ge–S (2.18 Å) bonds per nm², besides 0.9 Ag–Ag (2.94 Å) and 0.9 Ag–La (3.33 Å) contacts, for the two new faces together.", "The slab's two sides differ, so its energy and stress are their means, and any pair of numbers is in the order of the terminations.", "The slab is bare and stoichiometric. A learned potential (PET-OMat) chose its cut.", "The remaining notes are on the crystal's structure and ground state.", "r²SCAN puts Cu's and Ag's filled d levels too high, so such a compound's gap is typically 0.6 to 1.1 eV too narrow, and can close."], "caution": "Some of these results are doubtful; see the notes after them.", "structure": {"cell": {"a": 10.502, "c": 5.877}, "sites": [["Ag", "2a", 0, 0, 0], ["La", "6c", 0.1238, 0.359, 0.0424], ["Ge", "2b", "1/3", "2/3", 0.6284], ["S", "2b", "1/3", "2/3", 0.2566], ["S", "6c", 0.0908, 0.2646, 0.5275], ["S", "6c", 0.1114, 0.5892, 0.7787]], "relaxed_in": "r²SCAN", "starting_structure": "a calculated one from the Materials Project", "slab": {"atoms": 120, "thickness_A": 24.7, "surface_cell": {"a": 10.5, "b": 12.03, "gamma": 64.1}}}, "values": {"mean_surface_energy_J_per_m2": null, "ionisation_energy_eV": null, "electron_affinity_eV": null}, "ground_state": {"method": "r²SCAN", "program": "dft", "energy_above_hull_meV_per_atom": 0, "magnetic_order": "none"}, "notes_on_the_results": {"notes": ["As cut, the slab has an electric field inside, from a polar cut or from charge that passes between its sides, and it wasn't relaxed. Another termination of this face needn't have one. Such a field tilts a slab's levels, and makes its energy depend on its thickness. So its figures are unreliable, and none is given as a value."], "on_the_method": {"known_error": "None applies, since it gives no value."}}, "run_times": {"this_property": ["The learned potential PET-OMat, first guess at the structure, which DFT may not use (24 atoms): 10 s on 4 vCPUs (AMD EPYC).", "The learned potential PET-OMat, screening and relaxations of candidate slabs, 5 runs (at most 128 atoms): from 64 s (1 face) to 5.6 min (13 faces) on 16 vCPUs, summing to 12 min.", "r²SCAN relaxation in a fixed cell, 8 runs (cell with vacuum): from 46 s (48 atoms, 3 k-points, 8 steps) to 82 s (72 atoms, 6 k-points, 5 steps) on 16 vCPUs (AMD EPYC), summing to 8.0 min.", "r²SCAN single point, 25 runs: from 21 s (48 atoms, 3 k-points, cell with vacuum) to 16 min (120 atoms, 25 k-points, cell with vacuum) on 16 vCPUs (AMD EPYC), summing to 55 min.", "r²SCAN single point, 5 runs (24 atoms): from 25 s (20 k-points) to 52 s (40 k-points) on 4 vCPUs (AMD EPYC), summing to 3.2 min.", "r²SCAN single point (120 atoms, 30 k-points, cell with vacuum): 7.7 min on 32 vCPUs (AMD EPYC).", "r²SCAN single point with band energies, 4 runs (72 atoms, 8 k-points, cell with vacuum): from 2.3 min to 2.8 min (both of those: bands at 13 k-points) on 16 vCPUs (AMD EPYC), summing to 10 min.", "r²SCAN single point with band energies, 2 runs (24 atoms, bands at 1 k-point): 22 s (16 k-points) and 36 s (36 k-points) on 4 vCPUs (AMD EPYC).", "HSE06 single point with band energies (24 atoms, 36 k-points, bands at 4 k-points): 54 s on 32 vCPUs (AMD EPYC).", "HSE06 single point, 4 runs (48 atoms, cell with vacuum): from 17 min (3 k-points) to 50 min (6 k-points) on 16 vCPUs (AMD EPYC), summing to 2.2 h.", "Together these used 63 vCPU-hours.", "These runs were for 10 cuts of its faces together."]}}